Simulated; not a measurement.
{"formula": "Rb3(CO3)F", "space_group": "R-3c", "property": "lattice thermal conductivity", "of": {"temperature_K": 300}, "method": {"name": "the phonons' Boltzmann equation with three-phonon, four-phonon and isotope scattering, and wave-like tunnelling between branches, on forces from r²SCAN", "program": "The DFT code, phono3py 4.13 and FourPhonon 1.3, with our own scripts for the force constants", "known_error": "In our tests near 300 K, some in PBEsol, crystals that were too anharmonic for this method or had imaginary modes came out at 0.3 to 4 times the measured value."}, "notes": ["Wavevectors q are in the reciprocal axes of the conventional cell.", "The remaining notes are on the crystal's structure and ground state.", "The gap in r²SCAN is typically 20 to 30% too narrow, by our tests."], "caution": "Some of these results are doubtful; see the notes after them.", "structure": {"cell": {"a": 7.809, "c": 17.018}, "sites": [["Rb", "18e", 0.4283, 0, 0.25], ["C", "6a", 0, 0, 0.25], ["O", "18e", 0.8339, 0, 0.25], ["F", "6b", 0, 0, 0]], "relaxed_in": "r²SCAN", "starting_structure": "a measured one from the Crystallography Open Database"}, "values": {"conductivity_W_per_m_K": null}, "ground_state": {"method": "r²SCAN", "program": "dft", "energy_above_hull_meV_per_atom": 6, "magnetic_order": "none"}, "notes_on_the_results": {"notes": ["The conductivity isn't settled, since at 300 K the calculated widths of its phonons are on average 44.5% of their frequencies, counting none as over 100%, and we trust this perturbation theory only up to 8%. Without four-phonon scattering, whose calculated rates are unsure once they are so high, the mean width would be 10.4%. The fitted force constants give no imaginary phonon.", "The solution itself came to 0.54 W/(m K), as a mean over directions. That and the figures below may be far off, and count as no values. In our tests, crystals that were too anharmonic mostly came out at 0.4 to 0.9 times their measured conductivities, but CuI at 4 times. The force constants were fitted to the forces in 84 randomly displaced supercells, with Born charges found by perturbation theory with r²SCAN.", "By direction, the solution came to 0.68 W/(m K) in the plane of a and b, and 0.26 along c.", "The heat capacity is 1.74 MJ/(m³ K). In displacements as large as classical thermal motion's, the cubic forces are 16% of the harmonic ones. The strongest bonds set that figure, which says little of a loosely held atom. Over all the modes, most of which carry little heat, the phonons' widths are on average 44.5% of their frequencies, and would be 10.4% without four-phonon scattering. Four-phonon collisions make 53% of the scattering of those that carry the heat.", "Half of the heat is carried by phonons below 48 cm⁻¹, and nine tenths below 204, in a spectrum that reaches 1436 and whose widest gap runs from 263 to 676. Half is carried by free paths of over 0.60 nm, in modes that hold 2.8% of the heat capacity. Half is carried by phonons that are faster than 1.3 km/s, and half by those that live longer than 0.53 ps. These medians follow whichever modes still carry the heat, so more scattering can raise them. Those figures are of the mean over directions. In the worst one, half of the heat is carried by modes that hold 1.2% of the heat capacity, and the carriers' velocities have a median component that way of 0.96 km/s, and their lifetimes a median of 0.54 ps. In the best, those are 1.7%, 1.0 km/s and 0.53 ps.", "By frequency, in steps of 25 cm⁻¹ from zero, the shares of the heat are 31, 20, 18, 10, 1, 2, 5, 1, 5 and 5%, with 1% above 250. By branch, counted from the lowest at each wavevector, the first 6 carry 10, 26, 11, 3, 4 and 3%, and the other 42 together 44%.", "These are the 8 modes with the largest shares of the heat on this mesh of 441 wavevectors, each with its number of equivalent wavevectors, its frequency, speed and lifetime, and their joint share: branch 2 at q = (1/7, 0, 0), ×6, 14 cm⁻¹, 1.9 km/s, 5.1 ps, 5.8%; branch 2 at q = (0, 1/7, 1/3), ×6, 18 cm⁻¹, 1.8 km/s, 4.7 ps, 4.2%; branch 3 at q = (0, 0, 1/3), ×2, 21 cm⁻¹, 3.2 km/s, 3.5 ps, 3.8%; branch 2 at q = (1/7, 0, 1/3), ×6, 17 cm⁻¹, 1.6 km/s, 4.0 ps, 2.9%; branch 1 at q = (1/7, 0, 0), ×6, 12 cm⁻¹, 1.6 km/s, 3.1 ps, 2.6%; branch 3 at q = (1/7, 0, 1/3), ×6, 32 cm⁻¹, 3.0 km/s, 1.1 ps, 2.5%; branch 2 at q = (1/7, 1/7, 0), ×6, 23 cm⁻¹, 1.6 km/s, 2.9 ps, 1.9%; branch 2 at q = (1/7, 1/7, 1/3), ×12, 25 cm⁻¹, 1.6 km/s, 1.5 ps, 1.7%. The modes nearest Γ also stand for the longer waves that the mesh misses, so their shares, and those of the lowest frequencies, depend on the mesh. The four-phonon rates are sampled at random, so the lifetime and share of a mode that is scattered mostly that way can be far off.", "It would be 73% higher without four-phonon scattering, the same with one isotope of each element, and the same by relaxation times. Tunnelling between modes gives 80% of it, or 0.43 W/(m K), which is left out of the shares of the heat above. Our own correction for the longest sound waves, which phono3py's mesh samples poorly, gives 2% of the conductivity. In grains of 100 nm, whose walls scatter every phonon, it is 0.54 W/(m K), or 100% as much. That includes 0.43 W/(m K) of tunnelling, which was calculated again with the walls' scattering added to the modes' widths. Of the heat in those grains, tunnelling aside, half is carried below 50 cm⁻¹ and nine tenths below 205, and the lowest three branches carry 45%. With tunnelling, the conductivity within such a grain is 0.67 W/(m K) along a, 0.67 along b and 0.26 along c. Tunnelling isn't calculated again for the mean values without four-phonon scattering and with one isotope of each element, but is held at 0.43 W/(m K).", "By the fitted force constants, the lowest optical mode at Γ is 43 cm⁻¹, with 97% of its kinetic energy on Rb; and the lowest mode of the waves that double the cell, at q = (1/2, 0, 1/2), is 30 cm⁻¹, with 78% of its kinetic energy on Rb and 18% on O. Under 40 cm⁻¹ the fit can be off by tens of cm⁻¹, and can hide a weak instability. A mode can be low because its atoms are heavy, so these shares needn't show which atom is held most loosely.", "At 300 K its phonons are strongly damped. Heat then also shifts their frequencies, which is left out, and can change the value by a third or more. The widths and the four-phonon share may be too high, and the conductivity too low, since the crystal has stiff bonds, with phonons up to 1436 cm⁻¹, and where such bonds swing, as in a molecular ion, this method can overstate four-phonon scattering.", "A separate calculation of its harmonic spectrum, by frozen waves, found no imaginary mode at its own wavevectors."]}, "run_times": {"this_property": ["Drawing of randomly displaced supercells: 1 s on 4 vCPUs (AMD EPYC).", "r²SCAN single point, 62 runs: from 7 s (64 atoms, 4 k-points) to 17 s (80 atoms, 6 k-points) on 16 vCPUs (AMD EPYC), summing to 11 min.", "r²SCAN single point, 26 runs: from 12 s (64 atoms, 2 k-points) to 21 s (48 atoms, 4 k-points) on 4 vCPUs (AMD EPYC), summing to 6.8 min.", "r²SCAN DFPT permittivity and Born charges with their ground state (16 atoms, 50 k-points, further k-points of its own for the field's response): 10 s on 16 vCPUs (AMD EPYC).", "phono3py and FourPhonon, phonon Boltzmann transport with three-phonon scattering and randomly sampled four-phonon processes, after a fit of force constants to given forces (16 atoms, 441 three-phonon q-points): 2.9 min on 16 vCPUs (AMD EPYC).", "Together these used 4.2 vCPU-hours."]}}